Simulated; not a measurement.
{"formula": "Ca2Ni3Ga2", "space_group": "C2/m", "property": "relaxed structure and formation energy", "method": {"name": "r²SCAN", "program": "dft", "known_error": "On alloys and other crystals with few anions or none in our tests, it missed measured formation enthalpies by 0.05 eV per atom and volumes by 1.5% on average. Its competing phases and elements may have used any of our builds. Put on one zero, their energies agreed within 0.13 meV per atom in nine of ten, but about one magnetic run in fifty ended in another state."}, "notes": ["A learned potential took the relaxation's first steps, and DFT finished it. No distortion of lower symmetry was looked for, except any that an order of spins or orbitals brings, so the crystal may be unstable against one.", "The hull is built from a list of measured and predicted phases of these elements, in the same method. Most of those were relaxed by a learned potential and then loosely by DFT, which in a few left the potential's cell as it was.", "In our tests the cohesive energies of 22 transition metals missed by 0.4 eV per atom on average, and a compound carries its elements' errors in proportion.", "The states at the Fermi level are averaged over about 0.1 eV.", "A label such as Ni1 counts that element's sites, in the structure's order.", "The formation energy is relative to fcc Ca, ferromagnetic fcc Ni and α-Ga.", "Our list of phases has no other structure of this formula, so none was compared."], "values": {"formation_energy_eV_per_atom": -0.343, "energy_above_hull_meV_per_atom": 83, "cohesive_energy_eV_per_atom": 3.74, "band_gap_eV": 0.0, "states_at_fermi_level_per_eV_per_atom": 0.53, "unenhanced_sommerfeld_coefficient_mJ_per_K2_per_mol_of_atoms": 1.26, "density_g_per_cm3": 5.24, "volume_Å3_per_atom": 17.9, "magnetic_order": "none", "dimensions_of_bonding": 3, "is_polar": false, "nearest_neighbours_Å": {"Ni–Ga": 2.36, "Ca–Ni": 2.87}, "neighbours": {"Ca": "8 Ni (3 at 2.87 to 2.98 and 5 at 3.38 to 3.50 Å), 5 Ga at 2.98 to 3.49 Å and 3 Ca (1 at 3.28 and 2 at 3.67 Å)", "Ni1": "4 Ga at 2.43 Å, 2 Ni at 2.57 Å and 6 Ca (4 at 3.38 and 2 at 3.42 Å)", "Ni2": "3 Ga (2 at 2.36 and 1 at 2.44 Å), 3 Ni (1 at 2.57 and 2 at 2.59 Å) and 5 Ca (1 at 2.87, 2 at 2.98 and 2 at 3.50 Å)", "Ga": "5 Ni (2 at 2.36, 2 at 2.43 and 1 at 2.44 Å), 1 Ga at 2.85 Å and 4 Ca (1 at 2.98, 2 at 3.12 and 1 at 3.22 Å)"}, "lowest_mixture_of_other_formulas": [{"formula": "Ca3Ni4Ga4", "space_group": "I-43m", "share_of_atoms": 0.629, "formation_energy_eV_per_atom": -0.508, "structure_is_from": "the Materials Project"}, {"formula": "Ca3Ni4Ga2", "space_group": "C2/m", "share_of_atoms": 0.257, "formation_energy_eV_per_atom": -0.363, "structure_is_from": "OQMD"}, {"formula": "CaNi3", "space_group": "R-3m", "share_of_atoms": 0.114, "formation_energy_eV_per_atom": -0.115, "structure_is_from": "the Materials Project"}], "energy_above_that_mixture_meV_per_atom": 83}, "structure": {"cell": {"a": 10.761, "b": 3.927, "c": 6.704, "beta": 117.79}, "sites": [["Ca", "4i", 0.3591, 0, 0.2536], ["Ni", "2a", 0, 0, 0], ["Ni", "4i", 0.161, 0, 0.4284], ["Ga", "4i", 0.3769, 0, 0.7873]], "relaxed_in": "r²SCAN", "before_relaxation": {"source": "a calculated one from the Alexandria database", "space_group": "C2/m", "cell": {"a": 10.784, "b": 3.897, "c": 6.814, "beta": 116.4}, "sites": [["Ca", "4i", 0.3646, 0, 0.2525], ["Ni", "2a", 0, 0, 0], ["Ni", "4i", 0.158, 0, 0.4291], ["Ga", "4i", 0.3698, 0, 0.7863]]}}, "notes_on_the_results": {"notes": ["No lower state came from starting with parallel or opposed spins."]}, "run_times": {"relaxation_and_ground_state": ["The learned potential PET-OMat, first guess at the structure, which DFT may not use (7 atoms): 9 s on 4 vCPUs (Intel Xeon).", "r²SCAN single point, 9 runs (7 atoms): from 14 s (288 k-points, light settings) to 51 s (288 k-points, spin-polarised, light settings) on 4 vCPUs (Intel Xeon), summing to 4.0 min.", "r²SCAN single point, 4 runs: from 10 s (7 atoms, 735 k-points) to 24 s (14 atoms, 144 k-points, spin-polarised, light settings) on 16 vCPUs (Intel Xeon), summing to 60 s.", "r²SCAN relaxation (7 atoms, 300 k-points, 6 steps): 13 s on 16 vCPUs (Intel Xeon).", "r²SCAN single point with band energies (7 atoms, 384 k-points, bands at 432 k-points): 34 s on 16 vCPUs (Intel Xeon).", "Together these used 45 vCPU-minutes."]}}